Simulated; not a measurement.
{"formula": "Sr2CaAlO", "space_group": "P4/mmm", "property": "relaxed structure and formation energy", "method": {"name": "r²SCAN+rVV10", "program": "dft"}, "notes": ["A learned potential took the relaxation's first steps, and DFT finished it. No distortion of lower symmetry was looked for, except any that an order of spins or orbitals brings, so the crystal may be unstable against one.", "The hull is built from a list of measured and predicted phases of these elements, in the same method. Most of those were relaxed by a learned potential and then loosely by DFT, which in a few left the potential's cell as it was.", "The states at the Fermi level are averaged over about 0.1 eV.", "Our list of phases has no other structure of this formula, so none was compared."], "caution": "Some of these results are doubtful; see the notes after them.", "structure": {"cell": {"a": 5.246, "c": 4.662}, "sites": [["Sr", "2e", 0, 0.5, 0.5], ["Ca", "1a", 0, 0, 0], ["Al", "1c", 0.5, 0.5, 0], ["O", "1b", 0, 0, 0.5]], "relaxed_in": "r²SCAN+rVV10", "before_relaxation": {"source": "a calculated one from the Alexandria database", "space_group": "P4/mmm", "cell": {"a": 5.285, "c": 4.706}, "sites": [["Sr", "2e", 0, 0.5, 0.5], ["Ca", "1a", 0, 0, 0], ["Al", "1c", 0.5, 0.5, 0], ["O", "1b", 0, 0, 0.5]]}}, "values": {"formation_energy_eV_per_atom": -1.343, "energy_above_hull_meV_per_atom": 74, "cohesive_energy_eV_per_atom": 3.88, "band_gap_eV": 0.0, "states_at_fermi_level_per_eV_per_atom": 0.36, "unenhanced_sommerfeld_coefficient_mJ_per_K2_per_mol_of_atoms": 0.86, "density_g_per_cm3": 3.34, "volume_Å3_per_atom": 25.65, "magnetic_order": "antiferromagnetic", "kind_of_order_is_decided_in_this_method": true, "net_moment_μB_per_formula_unit": 0.0, "dimensions_of_bonding": 3, "is_polar": false, "nearest_neighbours_Å": {"Ca–O": 2.33, "Sr–O": 2.62, "Sr–Al": 3.51}, "neighbours": {"Sr": "2 O at 2.62 Å (180° apart), 4 Ca at 3.51 Å and 4 Al at 3.51 Å", "Ca": "2 O at 2.33 Å (180° apart), 8 Sr at 3.51 Å and 4 Al at 3.71 Å", "Al": "8 Sr at 3.51 Å and 4 Ca at 3.71 Å [cuboctahedron]", "O": "2 Ca at 2.33 Å (180° apart) and 4 Sr at 2.62 Å [OCa₂Sr₄ octahedron]"}, "shortest_distances_of_other_pairs_Å": {"Sr–Sr": 3.71}, "lowest_mixture_of_other_formulas": [{"formula": "Sr8Al7", "space_group": "P2_13", "share_of_atoms": 0.429, "formation_energy_eV_per_atom": -0.245, "structure_is_from": "the Materials Project"}, {"formula": "CaO", "space_group": "Fm-3m", "share_of_atoms": 0.4, "formation_energy_eV_per_atom": -3.28, "structure_is_from": "the Materials Project"}, {"formula": "Sr", "share_of_atoms": 0.171}], "energy_above_that_mixture_meV_per_atom": 74}, "notes_on_the_results": {"notes": ["The formation energy is relative to fcc Sr (ferromagnetic in r²SCAN+rVV10, unlike the real metal; the moments lower that metal by about 8 meV per Sr atom), fcc Ca, fcc Al and O₂ molecules.", "Only some starts reach its moments, and DFT often gives such a metal moments that the real one lacks, so this one's may not be real."], "on_the_method": {"known_error": "On compounds with a large volume per atom in our tests, it missed measured formation enthalpies by 0.06 eV per atom and volumes by 1.7% on average. Its competing phases and elements may have used any of our builds. Put on one zero, their energies agreed within 0.13 meV per atom in nine of ten, but about one magnetic run in fifty ended in another state."}}, "run_times": {"relaxation_and_ground_state": ["The learned potential PET-MAD, first guess at the structure, which DFT may not use (5 atoms): 16 s on 4 vCPUs (AMD EPYC).", "r²SCAN+rVV10 single point, 10 runs: from 7 s (5 atoms, 256 k-points, light settings) to 16 s (10 atoms, 128 k-points, spin-polarised, light settings) on 4 vCPUs (Intel Xeon), summing to 2.0 min.", "r²SCAN+rVV10 single point, 3 runs (10 atoms, spin-polarised): from 7 s (128 k-points, light settings) to 14 s (384 k-points) on 16 vCPUs (Intel Xeon), summing to 29 s.", "r²SCAN+rVV10 relaxation (5 atoms, 288 k-points, 5 steps): 16 s on 4 vCPUs (Intel Xeon).", "r²SCAN+rVV10 single point with band energies (10 atoms, 384 k-points, bands at 108 k-points, spin-polarised): 31 s on 16 vCPUs (Intel Xeon).", "Together these used 26 vCPU-minutes."]}}